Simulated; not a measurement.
{"formula": "Ti8Nb", "space_group": "I4/mmm", "property": "plasma frequency and Fermi velocity", "method": {"name": "r²SCAN", "program": "The DFT code and BoltzTraP2 26.3.1", "known_error": "In our tests on 28 metals, its plasma frequencies missed the measured ones by 13% in the median and were mostly too high, most of all in the magnets Fe and FeSn, at 1.7 and 2.6 times the measured."}, "notes": ["BoltzTraP2 interpolated the bands from 5832 irreducible k-points. The sums over the Fermi surface are at 300 K, without spin–orbit coupling. The plasma frequency is Drude's, unscreened. All electrons are taken to have one mean free path λ, which isn't calculated. Correlations that make electrons heavier are left out."], "structure": {"cell": {"a": 8.764, "c": 4.084}, "sites": [["Ti", "8h", 0.3311, 0.3311, 0], ["Ti", "8i", 0.3359, 0, 0], ["Nb", "2a", 0, 0, 0]], "relaxed_in": "r²SCAN", "starting_structure": "a calculated one from the Alexandria database"}, "values": {"plasma_frequency_eV": 4.45, "rms_fermi_velocity_1e5_m_per_s": 2.97, "resistivity_times_mean_free_path_1e-16_ohm_m2": 7.9, "lowest_plasma_frequency_eV": 4.35, "highest_plasma_frequency_eV": 4.64, "resistivity_times_mean_free_path_along_best_axis_1e-16_ohm_m2": 7.11, "resistivity_times_mean_free_path_along_worst_axis_1e-16_ohm_m2": 8.37}, "ground_state": {"method": "r²SCAN", "program": "dft", "energy_above_hull_meV_per_atom": 94, "magnetic_order": "none"}, "notes_on_the_results": {"notes": ["The plasma frequency is 4.35 eV in the ab plane and 4.64 along c, with a root mean square of 4.45. On their own k-mesh, these sums have 1.50 states per eV and atom at the Fermi level.", "The resistivity times λ is 8.37 × 10⁻¹⁶ Ω m² in the ab plane and 7.11 along c, with a harmonic mean of 7.90."]}, "run_times": {"this_property": ["r²SCAN single point with band energies (9 atoms, 320 k-points, bands at 78 k-points): 21 s on 4 vCPUs (AMD EPYC).", "r²SCAN single point with band energies, 14 runs (9 atoms, 320 k-points): from 10 s (bands at 134 k-points) to 30 s (bands at 1,458 k-points) on 16 vCPUs (AMD EPYC), summing to 4.1 min.", "BoltzTraP2, band interpolation and Boltzmann transport, 5 runs (9 atoms): from 6 s (12 bands, 134 irreducible k-points) to 37 s (12 bands, 2,112 irreducible k-points) on 4 vCPUs (Intel Xeon), summing to 66 s.", "BoltzTraP2, band interpolation and Boltzmann transport (9 atoms, 12 bands, 5,832 irreducible k-points): 2.3 min on 32 vCPUs (Intel Xeon).", "Together these used 2.4 vCPU-hours."]}}